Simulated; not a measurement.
{"formula": "Ca2BN2F", "space_group": "Pnma", "property": "elastic stiffness", "method": {"name": "r²SCAN, from the stresses under strains of about 1% with the atoms relaxed, at 0 K", "program": "dft", "known_error": "In our tests of r²SCAN on semiconductors and insulators without moments, the bulk modulus was typically 6% from the measured one (167 crystals), and the shear modulus 4%, mostly too high (57)."}, "notes": ["The constants are the independent ones, in Voigt's notation, with x along a and y in the plane of a and b.", "The first three moduli are a polycrystal's, as Hill's means of Reuss's and Voigt's bounds, and they give the sound speeds and the Debye temperature. The hydrostatic bulk modulus is a single crystal's, in the limit of zero pressure. The minimum conductivity is Cahill's estimate of what vibrations alone would carry in the same solid fully disordered, at high temperature, and isn't the crystal's.", "An elastically stable crystal can still have unstable vibrations.", "The remaining notes are on the crystal's structure and ground state.", "The gap in r²SCAN is typically 20 to 30% too narrow, by our tests."], "structure": {"cell": {"a": 9.151, "b": 3.649, "c": 9.948}, "sites": [["Ca", "4c", 0.0255, 0.25, 0.1568], ["Ca", "4c", 0.1755, 0.25, 0.5261], ["B", "4c", 0.2355, 0.25, 0.8246], ["N", "4c", 0.1533, 0.25, 0.9368], ["N", "4c", 0.3215, 0.25, 0.7178], ["F", "4c", 0.4593, 0.25, 0.105]], "relaxed_in": "r²SCAN", "starting_structure": "a calculated one from the Materials Project"}, "values": {"bulk_modulus_GPa": 84.3, "shear_modulus_GPa": 31.3, "young_modulus_GPa": 83.6, "poisson_ratio": 0.33, "elastically_stable": true, "elastic_constants_GPa": {"C11": 126, "C12": 54.7, "C13": 80.3, "C22": 144, "C23": 42.9, "C33": 134, "C44": 14.2, "C55": 45.1, "C66": 39.0}, "density_g_per_cm3": 2.76, "hydrostatic_bulk_modulus_GPa": 84.2, "bulk_modulus_bounds_GPa": [84.2, 84.4], "shear_modulus_bounds_GPa": [27.9, 34.7], "universal_anisotropy_index": 1.2, "bulk_over_shear_modulus": 2.69, "young_moduli_along_x_y_z_GPa": [71.3, 119, 82.4], "linear_compressibilities_along_x_y_z_per_TPa": [3.51, 4.44, 3.93], "longitudinal_sound_speed_km_per_s": 6.76, "transverse_sound_speed_km_per_s": 3.37, "mean_sound_speed_km_per_s": 3.78, "debye_temperature_K": 469, "minimum_lattice_thermal_conductivity_W_per_m_K": 1.3}, "measured": ["Measured: density 2.745 g/cm³ (orthorhombic, from X-ray cell)."], "ground_state": {"method": "r²SCAN", "program": "dft", "energy_above_hull_meV_per_atom": 0, "magnetic_order": "none"}, "run_times": {"this_property": ["r²SCAN relaxation in a fixed cell for the elastic constants, 5 runs (24 atoms, 72 k-points): from 21 s to 55 s (both of those: 5 steps) on 16 vCPUs, summing to 2.8 min.", "r²SCAN relaxation in a fixed cell for the elastic constants (24 atoms, 72 k-points, 4 steps): 4 s on one H100 GPU.", "r²SCAN relaxation in a fixed cell for the elastic constants (24 atoms, 72 k-points, 2 steps): 14 s on 4 vCPUs (AMD EPYC 9R05).", "Together these used 46 vCPU-minutes and 4 s of an H100."]}}